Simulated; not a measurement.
{"formula": "Hf4ZnN2", "space_group": "Cmcm", "property": "optical response and colour of a metal", "method": {"name": "r²SCAN", "program": "dft", "known_error": "In our tests on 21 metals, its reflectance near 633 nm missed the measured one by 4 percentage points in the median, but by 19 to 28 in copper, TiN and AuAl₂, and in an earlier test by 38 in VN."}, "notes": ["The spectrum is that of independent particles, without local fields or spin–orbit coupling. The free electrons' damping isn't calculated, but taken as 0.1 eV. The transitions between bands are smeared by 0.1 eV, and their lifetimes, which would smooth peaks and dips, are left out.", "A reflectance is a flat surface's at normal incidence, and the colour is that of its mirror reflection in daylight. They and ε are means over polarisations. The film is free-standing and has that mean ε, and the sunlight is AM1.5G. The sphere is far smaller than the wavelength, and a value for a range is a mean over photon energy.", "The lowest plasmon is taken as the first energy at which ε₁ rises through zero with an ε₂ under 2, or under 5 if that zero is sharp. The strongest peak of energy loss can lie far higher. Over 8 eV ε₁ often grazes zero, so the plasmon can be many eV wide, and another zero could have counted. Its energy hasn't been tested against measurement."], "structure": {"cell": {"a": 3.303, "b": 11.042, "c": 11.413}, "sites": [["Hf", "4a", 0, 0, 0], ["Hf", "4c", 0, 0.4229, 0.25], ["Hf", "8f", 0, 0.2618, 0.6072], ["Zn", "4c", 0, 0.1107, 0.25], ["N", "8f", 0, 0.3668, 0.0611]], "relaxed_in": "r²SCAN", "starting_structure": "a calculated one from the Alexandria database"}, "values": {"unscreened_plasma_energy_of_free_electrons_eV": 3.61, "least_unscreened_plasma_energy_over_polarisations_eV": 2.86, "polarisation_of_plasmon_and_onset": "along a", "lowest_plasmon_eV": 17.73, "interband_onset_eV": null, "reflectance_percent": {"450 nm": 48, "550 nm": 46, "633 nm": 48, "650 nm": 49}, "permittivity_at_633_nm": {"ε1": 2.6, "ε2": 16}, "interband_ε2": {"0.5 eV": 32, "0.75 eV": 26, "1 eV": 19, "1.25 eV": 23, "1.5 eV": 24, "2 eV": 16, "3 eV": 13, "5 eV": 6.9}, "colour_CIELAB": {"L*": 74, "a*": 1, "b*": -1, "C*": 2}, "sunlight_absorbed_by_an_opaque_piece_percent": 48, "daylight_through_a_10_nm_film_percent": 28, "width_of_hyperbolic_range_eV": 0.0, "absorption_of_a_small_sphere_in_water_um2_per_um3": {"400 to 700 nm": 16, "700 to 1350 nm": 5.6}, "mean_interband_ε2_from_800_to_2500_nm": 24}, "ground_state": {"method": "r²SCAN", "program": "dft", "energy_above_hull_meV_per_atom": 10, "magnetic_order": "none"}, "notes_on_the_results": {"notes": ["The free electrons' plasma energy is 3.61 eV (4.7 along a, 2.9 along b and 3.0 along c). The plasmon is given for light polarised along a, where the crystal conducts best. That polarisation's ε₁ first rises through zero at 1.00 eV, but with an ε₂ of 21 that is too damped to count as a plasmon. The lowest zero that is sharp, or has little loss, is the plasmon at 17.73 eV.", "Up to 8 eV, the mean ε₂ of the transitions between bands has a local peak of 24 at 1.4 eV. For light polarised along a, the ε₂ of the transitions between bands is already over 1 at 0.3 eV, the lowest energy that is looked at, so no onset is given. A clear window, in which it stays under 1 just above the plasmon, is looked for only where the plasmon lies under 5 eV.", "At 633 nm, depending on the polarisation, it reflects 50% along a, 49% along b and 46% along c, a contrast of 3 points by the unrounded values.", "The absorption of a small sphere of it in water has no strong, clear peak between 0.5 and 5 eV, but rises to 47 μm² per μm³ by 5 eV. The sphere's plasmon needs ε₁ near −3.5 and a small ε₂.", "From 7.13 eV to 8 eV, the highest that is looked at, ε₁ is negative for one polarisation and positive for another, and that is the widest of several such stretches. But to count as hyperbolic it has to be larger in size than ε₂ in both, and no such range is 0.05 eV wide. Within that stretch it comes nearest at 7.52 eV, where ε is 0.81 + 6.0i along a, −0.69 + 6.1i along b and −0.49 + 6.2i along c."]}, "run_times": {"this_property": ["r²SCAN single point with independent-particle optics (14 atoms, 324 k-points, 104 empty bands): 64 min on 4 vCPUs (AMD EPYC)."]}}